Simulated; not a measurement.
{"formula": "FeP4", "space_group": "P2_1/c", "property": "relaxed structure and ground state", "method": {"name": "vdW-DF2", "program": "VASP 6.6.1", "in_general": "The crystal is relaxed with density functional theory in VASP, a plane-wave PAW code, using vdW-DF2, a nonlocal van der Waals functional, with spin. DFT starts from a learned potential's guess (PET-MAD or PET-OMat) where that lies near the starting structure, and from the starting structure too where the guess goes far. A few collinear magnetic orders are tried wherever a moment survives, and the relaxation keeps the starting symmetry unless such an order lowers it. All this is at 0 K, for perfectly ordered crystals, without zero-point energy, spin–orbit coupling or a Hubbard U. VASP gives the energies, forces and stresses, and our own optimiser moves the atoms and the cell, with the stress corrected for the finite cutoff."}, "values": {"volume_Å3_per_atom": 16.04, "density_g_per_cm3": 3.72, "formation_energy_eV_per_atom": -0.224, "band_gap_eV": 0.75, "least_direct_gap_eV": 0.82, "magnetic_order": "none"}, "structure": {"cell": {"a": 4.782, "b": 14.147, "c": 7.262, "beta": 101.64}, "sites": [["Fe", "2a", 0, 0, 0], ["Fe", "4e", 0.1415, 0.1685, 0.3806], ["P", "4e", 0.079, 0.7245, 0.8637], ["P", "4e", 0.2005, 0.5525, 0.251], ["P", "4e", 0.2662, 0.614, 0.6968], ["P", "4e", 0.3476, 0.1079, 0.1456], ["P", "4e", 0.3692, 0.0554, 0.5721], ["P", "4e", 0.4916, 0.2188, 0.9702]], "relaxed_in": "vdW-DF2", "starting_structure": "a calculated one from the Materials Project", "before_relaxation": {"space_group": "P2_1/c", "cell": {"a": 4.608, "b": 13.618, "c": 6.985, "beta": 101.53}, "sites": [["Fe", "2a", 0, 0, 0], ["Fe", "4e", 0.1422, 0.1695, 0.3813], ["P", "4e", 0.0733, 0.7249, 0.8643], ["P", "4e", 0.1967, 0.5535, 0.2505], ["P", "4e", 0.264, 0.613, 0.6954], ["P", "4e", 0.3458, 0.1073, 0.1465], ["P", "4e", 0.3687, 0.0559, 0.5707], ["P", "4e", 0.4926, 0.2193, 0.9687]]}}, "notes_on_the_results": {"notes": ["Relaxed FeP₄: space group P2_1/c, 30 atoms in the primitive cell, 16.04 Å³ per atom, 3.72 g/cm³", "Neighbours: Fe1 and Fe2 have 6 P at 2.25 to 2.45 Å [FeP₆ octahedron, angles 79 to 101°]. P1, P2 and P4 have 2 P at 2.22 to 2.31 Å and 2 Fe at 2.30 to 2.45 Å. P3, P5 and P6 have 3 P at 2.22 to 2.38 Å and 1 Fe at 2.25 to 2.35 Å. The shortest Fe–Fe distance is 3.61 Å.", "Formation energy: −0.224 eV per atom, from ferromagnetic bcc Fe (space group Im-3m) and black P (space group Cmce; measured enthalpies usually start from red P or else from white P, which lies higher).", "Magnetism: no moments survive from a start with parallel spins.", "Band gap (vdW-DF2): 0.75 eV, indirect, from a point near k = (0.19, 0, −0.4) to the zone-boundary point k = (0.5, 0, 0). The least direct gap is 0.82 eV, at the zone-boundary point k = (0.5, 0, 0). Here k is in the reciprocal axes of the conventional cell."]}, "run_times": {"this_calculation": ["The learned potential PET-OMat, first guess at the structure, which DFT may not use (30 atoms): 12 s on 4 vCPUs (AMD EPYC).", "VASP, vdW-DF2 single point, 2 runs (30 atoms): 2.4 min (12 k-points, spin-polarised, light settings) and 3.9 min (48 k-points) on 32 vCPUs.", "The learned potential PET-OMat, finite-difference Hessian to precondition DFT's relaxation (30 atoms): 12 s on 4 vCPUs (AMD EPYC).", "VASP, vdW-DF2 relaxation (30 atoms, 12 k-points, 4 steps): 5.0 min on 32 vCPUs (Intel Xeon).", "VASP, vdW-DF2 single point with band energies (30 atoms, 48 k-points, bands at 150 k-points): 25 min on 32 vCPUs (AMD EPYC).", "Together these used 19 vCPU-hours."]}}